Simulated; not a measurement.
{"formula": "Cu6GaO8Cl", "space_group": "Fm-3m", "property": "band gap and magnetic moments under pressure", "method": {"name": "r²SCAN, from cells of slightly less and more volume with the shape and atoms relaxed, at 0 K", "program": "dft", "known_error": "In our tests of r²SCAN on nine mostly stiff crystals without moments, the gap's dE/d ln V was on average 1.0 eV from the measured one and its dE/dP 7 meV per GPa, though a soft crystal's error per GPa can be many times that, and those tests say nothing of a magnet's slopes."}, "notes": ["The remaining notes are on the crystal's structure and ground state.", "r²SCAN can choose the wrong magnetic order, or give one to a crystal that really has none."], "caution": "Some of these results are doubtful; see the notes after them.", "values": {"gap_slope_with_pressure_meV_per_GPa": -1.0, "gap_slope_with_log_volume_eV": 0.17, "least_direct_gap_slope_with_log_volume_eV": 0.62, "log_moment_slope_with_log_volume": 0.35, "hydrostatic_bulk_modulus_GPa": 170}, "structure": {"cell": {"a": 8.971}, "sites": [["Cu", "24d", 0, 0.25, 0.25], ["Ga", "4a", 0, 0, 0], ["Cl", "4b", 0.5, 0.5, 0.5], ["O", "32f", 0.1389, 0.1389, 0.1389]], "relaxed_in": "r²SCAN", "starting_structure": "a calculated one, made by putting other elements into a structure from the Materials Project or the Crystallography Open Database and relaxing it with the learned potential PET-OMat"}, "ground_state": {"method": "r²SCAN", "program": "dft", "energy_above_hull_meV_per_atom": 0, "band_gap_eV": 0.1, "magnetic_order": "antiferromagnetic"}, "notes_on_the_results": {"notes": ["With 1% less and more volume (steps of 0.01 in ln V), and the shape and atoms relaxed, in the same magnetic order, the pressure changes by +1.74 and −1.66 GPa, which is a bulk modulus of 170 GPa.", "The r²SCAN gap changes by −2 meV when squeezed and by +2 meV when stretched, so dE/d ln V is 0.17 eV and dE/dP is −1.0 meV per GPa.", "The least direct gap changes by −6 meV when squeezed and by +6 meV when stretched, so its dE/d ln V is 0.62 eV and its dE/dP is −3.6 meV per GPa.", "The integral of the spin density's size, which is 0.21 μB per atom, changes by −0.36% when squeezed and by +0.35% when stretched, so d ln m/d ln V is 0.35.", "Its elastic constants didn't settle whether the structure is mechanically stable, and these results are for it with its symmetry kept.", "A slope of under 1 eV in the volume is within the method's error, so even its sign is unsure.", "The remaining notes are on the crystal's structure and ground state.", "In its magnetic order, a distortion strains the crystal by up to 1.4% and shifts atoms by up to 0.08 Å, which is averaged out in the structure that is given.", "Without a U, the gap in r²SCAN of a compound with moments on an open d shell can be several times too narrow."]}, "run_times": {"this_property": ["r²SCAN relaxation in a fixed cell, 7 runs (32 atoms, 108 k-points, spin-polarised): from 29 s (1 step) to 82 s (5 steps) on 16 vCPUs (AMD EPYC), summing to 6.0 min.", "r²SCAN single point with band energies, 3 runs (32 atoms, 108 k-points, spin-polarised): from 55 s (bands at 107 k-points) to 73 s (bands at 104 k-points) on 16 vCPUs (AMD EPYC), summing to 3.1 min.", "Together these used 2.4 vCPU-hours."]}}